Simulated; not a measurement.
{"formula": "Y2Sn", "space_group": "Pnma", "property": "optical response and colour of a metal", "method": {"name": "r²SCAN", "program": "dft", "known_error": "In our tests on 21 metals, its reflectance near 633 nm missed the measured one by 4 percentage points in the median, but by 19 to 28 in copper, TiN and AuAl₂, and in an earlier test by 38 in VN."}, "notes": ["The spectrum is that of independent particles, without local fields or spin–orbit coupling. The free electrons' damping isn't calculated, but taken as 0.1 eV. The transitions between bands are smeared by 0.1 eV, and their lifetimes, which would smooth peaks and dips, are left out.", "A reflectance is a flat surface's at normal incidence, and the colour is that of its mirror reflection in daylight. They and ε are means over polarisations. The film is free-standing and has that mean ε, and the sunlight is AM1.5G. The sphere is far smaller than the wavelength, and a value for a range is a mean over photon energy. The dip is the lowest clear local minimum from 390 to 750 nm, and its place is only rough.", "The lowest plasmon is taken as the first energy at which ε₁ rises through zero with an ε₂ under 2, or under 5 if that zero is sharp. The strongest peak of energy loss can lie far higher. Over 8 eV ε₁ often grazes zero, so the plasmon can be many eV wide, and another zero could have counted. Its energy hasn't been tested against measurement."], "values": {"unscreened_plasma_energy_of_free_electrons_eV": 1.76, "least_unscreened_plasma_energy_over_polarisations_eV": 1.11, "polarisation_of_plasmon_and_onset": "along a", "lowest_plasmon_eV": 13.47, "interband_onset_eV": null, "reflectance_percent": {"450 nm": 47, "550 nm": 48, "633 nm": 51, "650 nm": 50}, "permittivity_at_633_nm": {"ε1": 3.6, "ε2": 19}, "dip_in_reflectance": {"wavelength_nm": 410, "reflectance_percent": 41}, "interband_ε2": {"0.5 eV": 34, "0.75 eV": 36, "1 eV": 29, "1.25 eV": 22, "1.5 eV": 20, "2 eV": 19, "3 eV": 11, "5 eV": 8.3}, "colour_CIELAB": {"L*": 75, "a*": 2, "b*": 2, "C*": 3}, "sunlight_absorbed_by_an_opaque_piece_percent": 49, "daylight_through_a_10_nm_film_percent": 28, "width_of_hyperbolic_range_eV": 0.0, "absorption_of_a_small_sphere_in_water_um2_per_um3": {"400 to 700 nm": 17, "700 to 1350 nm": 5.6}, "mean_interband_ε2_from_800_to_2500_nm": 29}, "structure": {"cell": {"a": 6.841, "b": 4.822, "c": 10.302}, "sites": [["Y", "4c", 0.0708, 0.25, 0.2073], ["Y", "4c", 0.1646, 0.25, 0.5472], ["Sn", "4c", 0.2026, 0.25, 0.868]], "relaxed_in": "r²SCAN", "starting_structure": "a calculated one from the Open Quantum Materials Database"}, "ground_state": {"method": "r²SCAN", "program": "dft", "energy_above_hull_meV_per_atom": 70, "magnetic_order": "none"}, "notes_on_the_results": {"notes": ["The free electrons' plasma energy is 1.76 eV (2.1 along a, 1.9 along b and 1.1 along c). The plasmon is given for light polarised along a, where the crystal conducts best. That polarisation's ε₁ first rises through zero at 0.32 eV, but with an ε₂ of 47 that is too damped to count as a plasmon. The lowest zero that is sharp, or has little loss, is the plasmon at 13.47 eV.", "For light polarised along a, the ε₂ of the transitions between bands is already over 1 at 0.3 eV, the lowest energy that is looked at, so no onset is given. A clear window, in which it stays under 1 just above the plasmon, is looked for only where the plasmon lies under 5 eV.", "At 633 nm, depending on the polarisation, it reflects 51% along a, 47% along b and 54% along c, a contrast of 8 points by the unrounded values.", "The absorption of a small sphere of it in water has no strong, clear peak between 0.5 and 5 eV, but rises to 63 μm² per μm³ by 5 eV. The sphere's plasmon needs ε₁ near −3.5 and a small ε₂.", "From 4.02 eV to 4.58 eV, ε₁ is negative for one polarisation and positive for another, and that is the widest of several such stretches. But to count as hyperbolic it has to be larger in size than ε₂ in both, and no such range is 0.05 eV wide. Within that stretch it comes nearest at 4.16 eV, where ε is −1.2 + 10i along a, 1.0 + 9.3i along b and −0.13 + 9.1i along c."]}, "run_times": {"this_property": ["r²SCAN single point with independent-particle optics (12 atoms, 180 k-points, 90-point k-mesh for the optics, 208 bands, k·p interpolation between the k-points): 2.1 min on 4 vCPUs (AMD EPYC)."]}}